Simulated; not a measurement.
{"formula": "Ba3MgSb2O9", "space_group": "P6_3/mmc", "property": "point defect", "of": {"defect": "N on O's site", "site": ["O", "6h", 0.5185, 0.037, 0.25]}, "method": {"name": "HSE06 supercell at one k-point, with the atoms held where r²SCAN left them after a search in PBEsol, and corrected for its size", "program": "VASP 6.6.1, with our DFT code for the band gap and the permittivities, and pydefect 0.10.1 for the correction"}, "notes": ["VASP then ran HSE06 on three of the defect's structures and on the perfect cell, with the atoms held. Those are the states that were stable in r²SCAN or might become so, and the hybrid hasn't tested any other charge. The valence-band top is the perfect cell's highest level, moved by r²SCAN's step from its k-point to the true top, and the gap of 4.8 eV is HSE06's by our DFT code. These values leave out spin–orbit coupling, which hardly changes the ground state's gap.", "Only the nearest neighbours are listed, so longer bonds may be left out.", "The remaining notes are on the crystal's structure and ground state.", "The gap in r²SCAN is typically 20 to 30% too narrow, by our tests."], "caution": "Some of these results are doubtful; see the notes after them.", "structure": {"cell": {"a": 5.859, "c": 14.459}, "sites": [["Ba", "2b", 0, 0, 0.25], ["Ba", "4f", "1/3", "2/3", 0.0891], ["Mg", "2a", 0, 0, 0], ["Sb", "4f", "1/3", "2/3", 0.6512], ["O", "6h", 0.5185, 0.037, 0.25], ["O", "12k", 0.1692, 0.3384, 0.5837]], "relaxed_in": "r²SCAN", "starting_structure": "a measured one from the Crystallography Open Database"}, "values": {"host_band_gap_eV": 4.82, "stable_charges": [1, 0, -1], "transition_levels": [{"charges": "+1/0", "above_valence_band_eV": 0.86, "below_conduction_band_eV": 3.96}, {"charges": "0/-1", "above_valence_band_eV": 2.03, "below_conduction_band_eV": 2.79}]}, "ground_state": {"method": "r²SCAN", "program": "our DFT code", "energy_above_hull_meV_per_atom": 0, "magnetic_order": "none"}, "notes_on_the_results": {"notes": ["Charges from +1 to −1 were calculated, in a supercell of 90 atoms whose images lie 10.1 Å apart. There, at one mean-value k-point, away from Γ, VASP relaxed ten defect structures with PBEsol, and then, with r²SCAN, the best at each charge that the defect held. A relaxation stops, often at its first step in the second functional, once it is predicted to gain under 4 meV more in the first or 8 meV in the second, and that gain is counted. One that runs out of steps may have up to 50 meV left. The size correction (after Kumagai and Oba) uses a static permittivity of 16 to 20 by axis. Of two sites it is on the one that is lowest at a charge of −1, by 0.58 eV in PBEsol. Its other charges were started only there, and on another site its levels may differ.", "As the Fermi level rises through the gap, the defect's charge goes from +1 to 0, then −1. (+1/0) lies 0.86 eV above the valence-band top and 3.96 eV below the conduction-band bottom. (0/−1) lies 2.03 eV above the valence-band top and 2.79 eV below the conduction-band bottom.", "Counting from the valence-band top, the study from r²SCAN's energies, in the same gap, has (+1/0) at 0.63 eV; (0/−1) at 2.13 eV.", "At a charge of −1, it has 2 Sb at 2.05 Å and 4 Ba at 2.90 Å, where O had 2 Sb at 2.07 Å and 4 Ba at 2.94 to 2.99 Å. At a charge of 0, with one unpaired electron and 79% of the atoms' spin on one N, it has 2 Sb at 2.12 Å and 4 Ba at 2.97 to 3.01 Å, where O had 2 Sb at 2.07 Å and 4 Ba at 2.94 to 2.99 Å. At a charge of +1, it has 1 O at 1.69 Å, 2 Sb at 2.06 Å and 1 Ba at 2.67 Å, where O had 2 Sb at 2.07 Å and 4 Ba at 2.94 to 2.99 Å (of which 3 Ba are now 3.29 to 3.60 Å away), and lies 0.6 Å off the site.", "HSE06 often makes so wide a gap too narrow, by a few tenths of an eV or, in the widest, by over 2 eV, so levels may lie further from one edge or both than is given, and one just inside the true gap may be missed."], "on_the_method": {"known_error": "Only two deep acceptors' levels were checked, which were 0.06 and 0.13 eV deeper than measured."}}, "run_times": {"this_property": ["Our DFT code, HSE06 single point with band energies (30 atoms, 32 k-points, bands at 1 k-point): 1.9 min on 16 vCPUs (AMD EPYC).", "Our DFT code, r²SCAN single point with band energies (30 atoms, 50 k-points, bands at 4 k-points): 24 s on 4 vCPUs (AMD EPYC).", "Our DFT code, r²SCAN DFPT Γ-point phonons, permittivity and Born charges with their ground state (30 atoms, 32 k-points, further k-points of its own for the field's response): 2.5 min on 16 vCPUs (Intel Xeon).", "pydefect, finite-size charge corrections, 11 runs: 2 to 3 s each on 4 vCPUs, summing to 29 s.", "Its runs, timed or not, include those on the perfect crystal, and the semilocal search for the defect's structures."]}}